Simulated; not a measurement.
{"property": "XPS core-level shifts at a defect", "host": "rutile GeO₂", "formula": "GeO2", "space_group": "P4_2/mnm", "defect": "a vacancy of O next to a vacancy of O", "symbol": "v_O–v_O(0)", "charge": 0, "series": ["Core-level shifts of the host's atoms around native defects in rutile GeO₂"], "method": "Every value is calculated by DFT, and not measured, in the plane-wave PAW program VASP 6.6.1. The cell has 144 sites, on a lattice from r²SCAN in our DFT code, with one mean-value k-point, a cutoff of 410 eV, a finer grid for the density than usual and the PAW files Ge_d_GW and O. The start is the lowest state of this charge in an earlier search of many sites, shapes and spins, in r²SCAN and HSE06. Its relaxation is in the meta-GGA r²SCAN, as a closed shell. That state's bonds, charges and core levels are used to choose at most three atoms, within 5.5 Å of the defect. On that structure, r²SCAN, the screened hybrid HSE06 and the GGA PBEsol give each one's binding energy as the difference of two total energies (ΔSCF), without and with a whole core hole. Its electron leaves the cell, the valence electrons relax, and the atoms and the other core electrons are held. The hole has no spin, and there is no spin–orbit coupling. Such an energy holds a constant of the PAW file, so only its shift is given, from a reference in the same supercell. Our own code aligns each cell with the perfect one by its far atoms' core levels, and takes out the potential of a charged defect's images, as Kumagai and Oba's point charges (Phys. Rev. B 89, 195205) in the crystal's calculated static permittivity. Bader charges are from critic2, with the smooth valence density summed in the whole density's basins, so they can differ from all-electron ones. The warm-ups start from neutral atoms' density, which in a charged cell draws a harmless warning from VASP's mixer (BRMIX).", "definitions": "A positive shift is to a higher binding energy. It's that between two peaks of one sample, with one Fermi level, in the limit of few defects. A defect that moves the Fermi level also moves all the peaks together, which isn't counted. A charged defect's own potential is counted, with no screening by free carriers or by a nearby defect of the other sign. The initial-state part is from the Kohn–Sham core level in the ground state, and the screening part is the rest, which is negative where the electrons screen the hole better than at the reference. The final state is the one that an SCF with a closed shell reached, and there are no satellites, widths or intensities. Few atoms lie beside a dilute defect, so a shift doesn't show that its peak could be seen. A small v is a vacancy.", "lab_check": "This method missed its lab check, whose mark was a mean miss of 25%. On 36 shifts of a host's atom with one or two known bonds changed, r²SCAN's mean miss was 0.63 eV, or 56% of the measured shifts' mean size (59% in HSE06 and 52% in PBEsol). Of the 34 that were measured at 0.3 eV or more, it gave 33 the right sign and 1 almost no shift, but it gave the smaller shift of Si–H in silicon the wrong sign. All are lines of O, C, Si, Ge or As, so no metal's line was checked, and none was measured at a lone defect in a bulk crystal. They are of the same bond at a surface, at an interface or in a film, where its strain, screening and charge differ. Our shift was too large in 13 of the 14 where our defect was charged (mostly O–H), and too small in 15 of the 22 where it was neutral. On 6 shifts between two forms of a guest, mostly in heavily doped or implanted samples, r²SCAN's mean miss was 2.55 eV (89%), with every sign right. Most of that miss is from two shifts in SiO₂ between forms of opposite charge, which it made about 2.5 times too large.", "known_error": "In our tests in r²SCAN, a cell about twice as large moved 35 shifts at 16 charged defects by a mean 0.02 eV (1.5% of their mean size) and at most 0.08, and 12 shifts at 6 neutral ones by a mean 0.04 eV (6%) and at most 0.15, at a deep defect in silicon. A cutoff of 600 eV with harder PAW files for the light elements moved 20 shifts by a mean 0.01 eV (0.7%). Like atoms' core levels in the perfect cells differ by up to 0.04 eV, and mostly by under 0.01, so a shift of under 0.1 eV means little. Searching 61 defects again, with three times the random moves, found a lower state at 7 of their 183 stable charges (4%).", "notes": ["Any electrons in the empty site are counted in its neighbours' Bader charges, and can be shared out unevenly among like atoms, so only their sum is reliable."], "lines": [{"line": "Ge 2p", "atom": "Ge1", "which": "the Ge whose bonds the defect changes most, or one of several such, which is on or near a site of its own, 1.3 Å from the nearest part of the defect", "neighbours_in_r²SCAN": "3 O at 1.87 to 1.96 Å", "Bader_charge_in_r²SCAN_e": 1.49, "against": "the line of Ge in the perfect crystal", "shift_eV": {"r²SCAN": -0.86, "HSE06": -0.82, "PBEsol": -0.76}, "agreement_between_methods": "The three methods agree on the sign. They span 0.10 eV, or 12% of their mean size.", "parts_in_r²SCAN_eV": {"initial_state": -0.15, "screening": -0.71}, "alignment_and_images_included_in_r²SCAN_eV": -0.08, "reference_sites_in_r²SCAN": [{"neighbours": "6 O at 1.88 to 1.91 Å", "Bader_charge_e": 2.58}]}, {"line": "O 1s", "atom": "O17", "which": "the O whose bonds the defect changes most, or one of several such, which is on or near a site of its own, 2.8 Å from the nearest part of the defect", "neighbours_in_r²SCAN": "2 Ge at 1.81 to 1.82 Å", "Bader_charge_in_r²SCAN_e": -1.28, "against": "the line of O in the perfect crystal", "shift_eV": {"r²SCAN": -1.12, "HSE06": -1.13, "PBEsol": -1.05}, "agreement_between_methods": "The three methods agree on the sign. They span 0.08 eV, or 7% of their mean size.", "parts_in_r²SCAN_eV": {"initial_state": -1.02, "screening": -0.1}, "alignment_and_images_included_in_r²SCAN_eV": -0.08, "reference_sites_in_r²SCAN": [{"neighbours": "3 Ge at 1.88 to 1.91 Å", "Bader_charge_e": -1.29}]}, {"line": "Ge 2p", "atom": "Ge2", "which": "of the Ge at and around the defect, the one with the largest initial-state shift, which is on or near a site of its own, 1.7 Å from the nearest part of the defect", "neighbours_in_r²SCAN": "4 O at 1.86 to 1.98 Å", "Bader_charge_in_r²SCAN_e": 1.55, "against": "the line of Ge in the perfect crystal", "shift_eV": {"r²SCAN": -1.17, "HSE06": -1.19, "PBEsol": -1.07}, "agreement_between_methods": "The three methods agree on the sign. They span 0.12 eV, or 10% of their mean size.", "parts_in_r²SCAN_eV": {"initial_state": -0.54, "screening": -0.63}, "alignment_and_images_included_in_r²SCAN_eV": -0.08, "reference_sites_in_r²SCAN": [{"neighbours": "6 O at 1.88 to 1.91 Å", "Bader_charge_e": 2.58}]}], "structure_in_r²SCAN": {"shape": "A 3-fold site of O is empty. A 3-fold site of O is empty. The two empty sites are 2.42 Å apart. Of the host's other atoms, these have drawn together: Ge–Ge from 3.43 to 2.70 Å. Of the host's other atoms, these have drawn apart: Ge–O from 1.88 to 2.46 Å.", "largest_force_eV_per_Å": 0.03, "triplet_above_the_closed_shell_at_this_structure_and_k_point_eV": 1.81, "nearest_and_most_shifted_atoms": {"columns": "atom, x, y and z (Å from the defect's middle), Bader charge (e), and initial-state shift (eV; Ge 2p and O 1s) from its own site in the perfect crystal, or for one of the defect's own atoms from its reference", "rows": ["Ge1 -0.418 0.419 -1.140 +1.49 -0.15", "Ge2 0.171 -0.171 1.379 +1.55 -0.54", "Ge3 -2.170 2.171 -0.058 +2.17 -0.09", "Ge4 2.351 -2.351 0.000 +2.48 +0.38", "O5 -1.342 -1.300 -1.369 -1.27 +0.07", "O6 1.300 1.343 -1.369 -1.27 +0.07", "O7 1.321 -3.015 -1.381 -1.27 +0.28", "O8 3.015 -1.321 -1.381 -1.27 +0.28", "O9 -3.016 1.304 1.408 -1.28 +0.10", "O10 -1.304 3.016 1.408 -1.28 +0.10", "O11 1.338 -3.028 1.404 -1.28 +0.38", "O12 3.029 -1.337 1.404 -1.28 +0.38", "O13 1.375 1.390 1.439 -1.29 -0.17", "O14 -1.390 -1.375 1.439 -1.29 -0.18", "O15 -3.128 1.380 -1.495 -1.29 -0.05", "O16 -1.380 3.128 -1.495 -1.29 -0.05", "O17 0.834 -0.834 -2.843 -1.28 -1.02", "O18 3.617 -3.617 0.007 -1.31 +0.43"]}, "primitive_cell_Å": ["0.0000 0.0000 2.8701", "4.4116 0.0000 0.0000", "0.0000 4.4116 0.0000"], "supercell_matrix": [[3, 0, 2], [-3, 2, 0], [-3, 0, 2]], "nearest_image_Å": 12.3}, "run_times": ["r²SCAN relaxation in VASP, with core levels and a triplet's single point (142 atoms): 989 s on 16 vCPUs (Intel Xeon).", "r²SCAN relaxation of the perfect cell in VASP, with core levels (144 atoms): 446 s on 16 vCPUs (AMD EPYC).", "r²SCAN single point in VASP, and its Bader charges in critic2, 2 runs (142 to 144 atoms): 276 to 471 s each on 16 vCPUs (AMD EPYC, Intel Xeon).", "r²SCAN single points without a core hole and with each, in VASP, from a semilocal warm-up, 3 runs (142 to 144 atoms): 334 to 1,614 s each on 16 vCPUs (AMD EPYC, Intel Xeon).", "HSE06 single point without a core hole, in VASP, from a semilocal warm-up, 2 runs (142 to 144 atoms): 1,291 to 1,692 s each on 16 vCPUs (AMD EPYC).", "HSE06 single point with a core hole, in VASP, from a semilocal warm-up, 5 runs (142 to 144 atoms): 765 to 1,677 s each on 16 vCPUs (AMD EPYC, Intel Xeon).", "PBEsol single points without a core hole and with each, in VASP, from a semilocal warm-up, 3 runs (142 to 144 atoms): 226 to 807 s each on 16 vCPUs (AMD EPYC).", "PBEsol single point without a core hole, in VASP, from a semilocal warm-up (144 atoms): 263 s on 16 vCPUs (AMD EPYC)."]}